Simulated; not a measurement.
{"formula": "Ca2Co7P4", "space_group": "Pmn2_1", "property": "Bader charges", "method": {"name": "r²SCAN, with Bader's analysis of the density", "program": "our DFT code", "known_error": "In our tests on over 100 crystals, our DFT code's and VASP's mean charges of an element differed by 0.01 e in the median, and by about 0.3 e at most, in perchlorates, where our DFT code's match a calculation with all the electrons."}, "notes": ["Sites are numbered by element in the order of the structure's list, and are given only where an element's atoms differ by 0.05 e or more.", "A Bader charge is not an oxidation state: in a salt it's usually smaller, and in an alloy it also counts how the atoms share the space.", "Our own script averages the atoms' charges, and gives any maximum of the density on a bond between two like atoms of a non-metal or metalloid to those atoms.", "Electrons between the atoms, as in an electride, count as an atom's unless the density has a maximum there.", "The remaining notes are on the crystal's structure and ground state.", "r²SCAN puts the magnetic metals Cr, Fe and Co too low in energy beside many of their compounds, so one that has been made can seem unstable, most of all where that element is among its competing phases.", "r²SCAN can give a metal moments that are too large, or that the real one lacks, and can choose the wrong order."], "structure": {"cell": {"a": 3.625, "b": 9.142, "c": 10.211}, "sites": [["Ca", "2a", 0, 0.0588, 0], ["Ca", "2a", 0, 0.4338, 0.2133], ["Co", "2a", 0, 0.0665, 0.6953], ["Co", "2a", 0, 0.0979, 0.2964], ["Co", "2a", 0, 0.3169, 0.783], ["Co", "2a", 0, 0.4134, 0.52], ["Co", "2a", 0, 0.6849, 0.4674], ["Co", "2a", 0, 0.7327, 0.8889], ["Co", "2a", 0, 0.7486, 0.1219], ["P", "2a", 0, 0.1822, 0.5009], ["P", "2a", 0, 0.4853, 0.9369], ["P", "2a", 0, 0.8211, 0.6869], ["P", "2a", 0, 0.8527, 0.3062]], "relaxed_in": "r²SCAN", "starting_structure": "a guess, made by putting other elements into another crystal's structure, and relaxing or resizing it with learned potentials"}, "values": {"mean_charges_e": {"Ca": 1.35, "Co": 0.05, "P": -0.76}, "charges_of_unlike_sites_e": {"Co1": 0.05, "Co2": 0.06, "Co3": 0.09, "Co4": -0.12, "Co5": 0.13, "Co6": 0.11, "Co7": 0.0, "P1": -0.62, "P2": -0.81, "P3": -0.92, "P4": -0.68}, "mean_basin_volumes_Å3": {"Ca": 11.7, "Co": 11.7, "P": 15.9}}, "ground_state": {"method": "r²SCAN", "program": "our DFT code", "energy_above_hull_meV_per_atom": 45, "magnetic_order": "antiferromagnetic"}, "run_times": {"this_property": ["Our DFT code, r²SCAN single point with Bader charges (52 atoms, 144 k-points, spin-polarised): 32 min on 16 vCPUs (Intel Xeon)."]}}